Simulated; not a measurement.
{"material": "Cmcm YGe(010) on Ibam Ti₆Ge₅(011)", "family": "joints between two conductors", "design": {"substrate": "Ti6Ge5", "film": "YGe", "fit": 1}, "method": "One abrupt interface between two stoichiometric slabs in vacuum, at 0 K, with the film strained to the substrate. Indices are on the axes of each space group's standard setting. Each crystal was relaxed beforehand in r²SCAN+rVV10 in VASP. The learned potential PET-MAD ranked its faces and endings, and with D3 chose the arrangement, and but for magnetic metals and some other magnets set the film's thinning and inner displacements and each slab's far face, which DFT holds as they are. r²SCAN+rVV10 in our DFT code (PAW, 480 eV, dipole correction) relaxed up to 6 Å on each side of the interface, and the same atoms of each slab alone, for up to three pairs of endings. The values are those of the pair with the highest work of separation less the cost of its two cuts, which is the potential's less what the bare slabs gain in DFT.", "check_against_measurements": {"summary": "The works were compared with published values for 30 pairs. The 6 pairs of solid elements, whose values rest on estimated surface energies, were 0.27 J/m² off (root mean square), but the 24 of a metal on a carbide, nitride or boride, mostly measured as liquid drops and then raised by 28% (the median by which the solid metals' calculated surface energies exceed their liquids' measured surface tensions), were 1.3 J/m² too high on average, and their differences hardly beat predicting none (1.15 against 1.26 J/m²). The work functions of 41 faces, nearly all of elements, were 0.31 eV off, and 0.11 eV too low on average. Works between other compounds, and the distance, are unchecked. About a fifth of the library was added after this comparison: most of its magnets, ordered alloys and semimetals, every crystal of over 24 atoms, and those with Pr, Nd or a noble gas.", "properties": {"work of separation": {"bar": "missed, with an error in a change of 1.18 J/m², against a bar of 0.45 and 1.44 for predicting no change", "least_change_taken_as_resolved": "1.45 J/m²"}, "contact potential": {"bar": "missed, with an error in a change of 0.41 eV, against a bar of 0.30 and 0.82 for predicting no change", "least_change_taken_as_resolved": "0.45 eV"}}}, "warnings": ["Nothing tests how far the two crystals would react in time, or whether this interface could be grown. Other faces, endings or oxygen contents can give very different values."], "substrate": {"formula": "Ti6Ge5", "space_group": "Ibam", "lattice_lengths_A": [7.916, 16.842, 5.202], "face": "(011)", "cells_in_the_ending": 1, "outer_planes_before_relaxing": "Ti, Ti₂Ge at 0.4 Å, Ti₂Ge at 1.0 Å, Ti at 1.4 Å", "on_the_relaxed_bare_face": "each element's outermost atom lies at a depth of 0.0 Å for Ge and 0.4 Å for Ti", "bare_work_function_eV": 3.82}, "film": {"formula": "YGe", "space_group": "Cmcm", "lattice_lengths_A": [4.276, 10.685, 3.942], "face": "(010)", "cells_in_the_ending": 1, "outer_planes_before_relaxing": "Ge, Y at 0.6 Å, Y at 3.0 Å", "on_the_relaxed_bare_face": "each element's outermost atom lies at a depth of 0.0 Å for Ge and 0.2 Å for Y", "note": "The lattice lengths are the unstrained crystal's, and the bare levels the strained film's.", "bare_work_function_eV": 4.39}, "fit": "4 cells of YGe(010) on 1 of Ti₆Ge₅(011), with [001] along [100], in 69.8 Å² and 103 atoms; the film is strained by +3.0% and +0.4% in the plane and −0.4% along its normal", "values": {"work_of_separation_J_per_m2": 2.41, "shortest_distance_across_A": 2.5, "contact_potential_eV": 0.57}, "standard_errors": {"work_of_separation_J_per_m2": 0.08, "contact_potential_eV": 0.24}, "definitions": {"work_of_separation_J_per_m2": "The energy to part the interface into two relaxed slabs, with the film still strained.", "shortest_distance_across_A": "The shortest distance between an atom of the substrate and one of the film.", "contact_potential_eV": "The film's work function less the substrate's, on the bare faces that join.", "standard_errors": "Rough allowances for tied endings, a field in a slab, charge in r²SCAN's bands or a semimetal's gap on the k-mesh. They aren't statistical, and leave out the method's own error."}, "search": ["the learned potential PET-MAD, with D3's dispersion, relaxed 48 placings of 6 pairs of endings, and has a work of separation of 2.48 J/m² for this one", "Ti₆Ge₅ ends, before relaxing and in one cell of its face, in Ti, Ti₂Ge at 0.4 Å, Ti₂Ge at 1.0 Å, Ti at 1.4 Å", "YGe ends, before relaxing and in one cell of its face, in Ge, Y at 0.6 Å, Y at 3.0 Å"], "other_endings": ["in the same DFT with Ti₆Ge₅ ending in Ge, Ti at 0.3 Å, Ti₂Ge at 0.7 Å, Ti₂Ge at 1.4 Å (the cut goes through a plane of Ge₂, and leaves it partly filled, with Ge), which ranks 0.00 J/m² behind: contact potential +0.08 eV and work of separation 2.25 J/m², with a bare work function of 4.31 eV for Ti₆Ge₅ and Ge–Ti nearest across (its joined cell's furthest atom, of Ge, moved 0.58 Å)", "in the same DFT with Ti₆Ge₅ ending in Ge₂, Ti at 0.5 Å, Ti₂Ge at 0.9 Å, Ti₂Ge at 1.6 Å (the cut goes through a plane of Ge₃, and leaves it partly filled, with Ge₂), which ranks 0.13 J/m² behind: contact potential +0.14 eV and work of separation 2.12 J/m², with a bare work function of 4.25 eV for Ti₆Ge₅ and Ge–Ge nearest across (its joined cell's furthest atom, of Ge, moved 0.53 Å)", "another pair of endings ties with the first, in this ranking or in the potential's alone, so its values could have come first"], "bonding": "shortest distance across 2.50 Å (Ge–Ge, the film's atom first); contacts within 1.17 times their covalent radii and 0.7 Å of both atoms' shortest: Ge–Ge 2.9 per nm² at 2.50–2.78 Å, Ge–Ti 11.5 per nm² at 2.54–3.13 Å, Y–Ti 8.6 per nm² at 3.05–3.35 Å, Y–Ge 1.4 per nm² at 3.08 Å", "structure": {"cell_A": [[7.916, 0.0, 0.0], [3.958, 8.813, 0.0], [0.0, 0.0, 40.32]], "symbols": "Ge Ge Ge Ti Ge Ti Ti Ti Ti Ge Ti Ge Ge Ge Ti Ge Ti Ti Ti Ti Ge Ti Ge Ge Ge Ti Ge Ti Ti Ti Ti Ge Ti Ge Ge Ge Ti Ge Ti Ti Ti Ti Ge Ti Ge Ge Ge Ti Ge Ti Ti Ti Ti Ge Ti Ge Y Y Ge Ge Y Y Ge Ge Y Y Ge Ge Y Y Ge Ge Y Y Ge Ge Y Y Ge Ge Y Y Ge Ge Y Y Ge Ge Y Y Ge Ge Y Y Ge Ge Y Y Ge Ge Y Y Ge", "substrate_atoms": 55, "positions_from_the_learned_potential_A": [[6.17, 7.28, 6.58], [7.95, 3.46, 6.59], [10.49, 8.64, 6.81], [0.94, 0.89, 7.22], [3.29, 1.93, 7.4], [5.93, 2.11, 7.47], [3.89, 6.57, 7.31], [8.06, 8.43, 7.76], [2.05, 4.03, 8.08], [4.67, 4.22, 8.05], [7.0, 5.36, 8.38], [9.52, 6.45, 8.75], [7.93, 2.73, 9.01], [5.56, 7.76, 9.07], [7.08, 0.03, 9.6], [4.73, 1.17, 9.78], [2.06, 1.29, 9.93], [3.96, 5.82, 9.89], [7.92, 7.65, 10.43], [5.84, 3.31, 10.5], [3.18, 3.43, 10.51], [8.8, 4.6, 10.92], [6.34, 5.69, 11.19], [7.91, 1.93, 11.45], [10.29, 6.96, 11.61], [4.86, 8.07, 11.95], [3.19, 0.45, 12.32], [5.87, 0.52, 12.34], [3.96, 5.0, 12.36], [7.91, 6.88, 12.96], [2.06, 2.56, 12.95], [4.74, 2.64, 12.95], [7.04, 3.84, 13.35], [9.52, 4.94, 13.73], [7.93, 1.08, 13.89], [5.56, 6.21, 14.09], [11.0, 7.26, 14.45], [8.69, 8.42, 14.86], [6.03, 8.59, 14.82], [4.01, 4.25, 14.82], [7.9, 6.12, 15.52], [5.86, 1.78, 15.31], [3.2, 1.93, 15.45], [8.76, 3.01, 15.67], [6.33, 4.15, 16.18], [7.92, 0.29, 16.42], [2.4, 5.29, 16.54], [4.84, 6.49, 16.86], [7.13, 7.59, 17.56], [9.91, 7.64, 17.44], [4.12, 3.49, 17.39], [8.19, 4.83, 17.89], [1.89, 1.57, 17.75], [4.56, 0.95, 17.8], [6.86, 2.17, 17.85], [2.38, 4.62, 33.74], [8.32, 2.41, 33.49], [2.39, 4.61, 30.92], [8.33, 2.41, 30.32], [2.39, 2.41, 28.55], [8.33, 4.62, 27.99], [2.39, 2.41, 25.6], [0.41, 0.21, 25.04], [2.4, 4.62, 23.22], [8.34, 2.43, 22.7], [2.42, 0.04, 20.29], [8.37, 2.58, 19.84], [6.34, 4.62, 33.74], [4.36, 2.41, 33.49], [6.35, 4.61, 30.92], [4.37, 2.41, 30.32], [6.35, 2.41, 28.55], [4.37, 4.62, 27.99], [6.35, 2.41, 25.6], [4.37, 0.21, 25.04], [6.34, 4.62, 23.22], [4.37, 2.4, 22.7], [6.41, 0.23, 20.34], [4.37, 2.42, 19.82], [6.34, 0.21, 33.74], [8.32, 6.82, 33.49], [6.35, 0.21, 30.92], [8.33, 6.82, 30.32], [10.31, 6.82, 28.55], [4.37, 0.21, 27.99], [10.31, 6.82, 25.6], [8.33, 4.62, 25.04], [6.36, 0.21, 23.26], [8.32, 6.82, 22.67], [2.47, 4.66, 20.15], [8.45, 6.79, 19.75], [2.38, 0.21, 33.74], [4.36, 6.82, 33.49], [2.39, 0.21, 30.92], [4.37, 6.82, 30.32], [6.35, 6.82, 28.55], [0.41, 0.21, 27.99], [6.35, 6.82, 25.6], [4.37, 4.62, 25.04], [2.38, 0.2, 23.24], [4.36, 6.81, 22.6], [6.22, 4.7, 20.23], [4.26, 6.85, 19.58]], "relaxed_positions_A": [[6.17, 7.28, 6.58], [7.95, 3.46, 6.59], [10.49, 8.64, 6.81], [0.94, 0.89, 7.22], [3.29, 1.93, 7.4], [5.93, 2.11, 7.47], [3.89, 6.57, 7.31], [8.06, 8.43, 7.76], [2.05, 4.03, 8.08], [4.67, 4.22, 8.05], [7.0, 5.36, 8.38], [9.52, 6.45, 8.75], [7.93, 2.73, 9.01], [5.56, 7.76, 9.07], [7.08, 0.03, 9.6], [4.73, 1.17, 9.78], [2.06, 1.29, 9.93], [3.96, 5.82, 9.89], [7.92, 7.65, 10.43], [5.84, 3.31, 10.5], [3.18, 3.43, 10.51], [8.8, 4.6, 10.92], [6.34, 5.69, 11.19], [7.91, 1.93, 11.45], [10.29, 6.96, 11.61], [4.86, 8.07, 11.95], [3.19, 0.45, 12.32], [5.87, 0.52, 12.34], [3.96, 5.0, 12.36], [7.9, 6.89, 12.97], [2.05, 2.55, 12.96], [4.74, 2.64, 12.96], [7.03, 3.84, 13.36], [9.51, 4.95, 13.73], [7.9, 1.1, 13.9], [5.54, 6.22, 14.1], [10.96, 7.29, 14.43], [8.67, 8.47, 14.86], [6.0, 8.61, 14.81], [4.03, 4.22, 14.85], [7.9, 6.11, 15.54], [5.84, 1.82, 15.35], [3.17, 1.93, 15.48], [8.73, 3.01, 15.68], [6.31, 4.19, 16.34], [7.91, 0.31, 16.46], [2.41, 5.36, 16.46], [4.83, 6.57, 16.92], [7.13, 7.63, 17.52], [9.86, 7.66, 17.42], [3.99, 3.52, 17.44], [8.33, 4.69, 17.95], [1.87, 1.65, 17.8], [4.55, 0.97, 17.8], [6.83, 2.16, 17.92], [2.41, 4.56, 33.76], [8.35, 2.36, 33.51], [2.41, 4.56, 30.94], [8.35, 2.36, 30.35], [2.41, 2.36, 28.58], [8.35, 4.56, 28.02], [2.41, 2.36, 25.63], [0.44, 0.16, 25.07], [2.42, 4.57, 23.27], [8.36, 2.38, 22.74], [2.46, -0.02, 20.28], [8.39, 2.51, 19.89], [6.37, 4.56, 33.76], [4.39, 2.36, 33.51], [6.37, 4.56, 30.94], [4.39, 2.36, 30.35], [6.37, 2.36, 28.58], [4.39, 4.56, 28.02], [6.37, 2.36, 25.63], [4.39, 0.16, 25.07], [6.37, 4.56, 23.25], [4.38, 2.35, 22.72], [6.45, 0.14, 20.34], [4.39, 2.39, 19.85], [6.37, 0.16, 33.76], [8.35, 6.77, 33.51], [6.37, 0.15, 30.94], [8.35, 6.77, 30.35], [10.33, 6.77, 28.58], [4.39, 0.16, 28.02], [10.33, 6.77, 25.63], [8.35, 4.56, 25.07], [6.37, 0.16, 23.28], [8.33, 6.77, 22.69], [2.52, 4.6, 20.25], [8.51, 6.72, 19.76], [2.41, 0.16, 33.76], [4.39, 6.77, 33.51], [2.41, 0.15, 30.94], [4.39, 6.77, 30.35], [6.37, 6.77, 28.58], [0.44, 0.16, 28.02], [6.37, 6.77, 25.63], [4.39, 4.56, 25.07], [2.41, 0.16, 23.26], [4.4, 6.76, 22.6], [6.26, 4.65, 20.23], [4.32, 6.78, 19.62]], "largest_force_eV_per_A": 0.028}, "run_times": ["structure search with the learned potential PET-MAD and D3 (103 atoms): 173 s on 16 vCPUs (AMD EPYC).", "r²SCAN+rVV10 relaxation of a slab in our DFT code, 7 runs (48 to 103 atoms): 44 to 450 s each on 16 vCPUs (AMD EPYC, Intel Xeon).", "r²SCAN+rVV10 single point of a slab in our DFT code, 3 runs (103 atoms): 84 to 189 s each on 60 vCPUs (AMD EPYC, Intel Xeon).", "r²SCAN+rVV10 single point of a slab in our DFT code, 4 runs (48 to 55 atoms): 63 to 109 s each on 16 vCPUs (Intel Xeon)."]}